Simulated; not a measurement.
{"material": "amorphous Si₆₉Zn₃₁ oxide", "nominal_atomic_percent": {"O": 62.83, "Si": 25.65, "Zn": 11.52}, "how_its_cells_were_made": "The learned potential PET-MAD-S 1.6 cooled 6 melts of about 101 atoms (starting temperature 3900 to 4500 K) at 85 to 99 K/ps, with its pressure corrected to DFT's, to 45% of their starting temperature, and then to 300 K in a few ps. VASP, in r²SCAN+rVV10 without spin, then relaxed each glass's atoms and volume at 0 K. Springs kept the hot anions from pairing. So fast a quench leaves more disorder than a real glass has, and the composition may really crystallise or unmix.", "cell": "Number 3 of 6. One cell's values scatter about the glass's.", "atoms_in_the_cell": {"O": 64, "Si": 26, "Zn": 12}, "structure": {"method": "A learned potential's quench, last relaxed in r²SCAN+rVV10 by our DFT code.", "cubic_cell_side_angstrom": 11.231, "positions_angstrom": {"O": [[9.33, 7.2, 5.53], [2.99, 8.78, 3.32], [9.54, 5.7, 10.59], [4.73, 5.17, 4.51], [1.77, 1.48, 8.01], [7.04, 4.66, 3.63], [10.56, 2.13, 0.58], [6.58, 4.9, 6.28], [2.34, 4.72, 4.76], [5.78, 8.5, 1.03], [3.88, 1.18, 9.65], [8.64, 2.81, 2.8], [5.23, 10.86, 0.09], [6.87, 9.79, 4.72], [3.31, 7.83, 8.86], [8.11, 0.45, 7.85], [9.47, 4.7, 4.47], [9.35, 0.62, 3.89], [0.93, 8.87, 6.96], [9.7, 9.38, 3.17], [2.0, 5.48, 7.32], [0.79, 3.77, 8.88], [9.24, 8.03, 8.4], [9.03, 5.19, 1.91], [1.59, 2.12, 1.9], [6.16, 1.99, 10.58], [1.68, 7.59, 0.27], [5.13, 10.31, 2.71], [4.07, 1.73, 1.0], [6.95, 8.38, 9.88], [8.54, 0.68, 1.27], [3.67, 3.45, 2.87], [1.5, 1.65, 10.6], [6.87, 0.9, 3.23], [2.83, 6.66, 2.23], [5.2, 0.38, 5.09], [0.43, 6.42, 9.21], [5.01, 6.66, 10.56], [3.85, 2.63, 5.38], [9.66, 5.02, 7.11], [2.85, 5.38, 9.77], [0.27, 5.88, 5.46], [3.28, 9.33, 0.91], [6.9, 8.76, 7.25], [0.82, 8.83, 2.29], [2.02, 10.53, 9.26], [9.68, 0.34, 10.04], [4.82, 5.84, 8.02], [7.5, 4.1, 0.0], [9.91, 8.2, 0.78], [0.8, 3.3, 6.33], [7.35, 6.32, 8.37], [7.32, 6.57, 0.59], [9.4, 9.87, 5.7], [10.8, 10.71, 1.06], [6.39, 3.91, 8.78], [0.4, 10.78, 4.61], [8.5, 2.55, 9.41], [1.1, 4.19, 0.35], [10.45, 1.76, 7.91], [3.22, 0.94, 3.47], [2.77, 0.02, 5.83], [3.83, 7.68, 5.79], [6.56, 7.07, 4.66]], "Si": [[10.1, 10.51, 4.37], [6.04, 10.92, 3.89], [6.31, 5.2, 7.85], [9.88, 5.69, 5.68], [3.14, 2.03, 2.27], [1.46, 5.25, 8.89], [0.57, 2.59, 7.78], [2.3, 0.88, 9.46], [7.63, 7.95, 8.46], [2.3, 8.24, 1.85], [6.3, 7.53, 11.09], [9.14, 1.22, 8.75], [3.72, 1.02, 5.04], [8.57, 4.34, 3.2], [1.31, 4.8, 5.98], [4.03, 6.46, 9.3], [6.31, 5.49, 4.79], [4.84, 9.78, 1.22], [10.58, 9.24, 1.75], [8.39, 5.38, 0.43], [8.37, 1.25, 2.78], [4.86, 1.15, 10.94], [0.87, 2.62, 0.52], [7.14, 3.13, 10.0], [3.7, 3.92, 4.4], [9.91, 0.65, 0.38]], "Zn": [[2.44, 7.75, 7.06], [2.17, 5.61, 0.8], [3.47, 7.02, 4.06], [7.73, 10.44, 6.56], [10.32, 8.47, 6.81], [2.38, 8.91, 10.22], [5.59, 8.26, 5.94], [9.69, 5.96, 8.7], [2.02, 10.05, 4.22], [1.59, 10.61, 7.2], [10.97, 7.1, 10.94], [8.19, 8.29, 4.45]]}}, "density": {"method": "The volume that VASP's r²SCAN+rVV10 gave after the learned potential's quench.", "known_error": "It was 4% from the measured density (root mean square) in 45 oxide glasses and dense films.", "g_per_cm3": 2.98}, "thermal_conductivity": {"method": "Calculated by the harmonic theory of Allen and Feldman, in r²SCAN+rVV10 without spin, by our plane-wave PAW DFT code. That relaxed the cell's atoms again at its volume, to 0.003 eV/Å, and found its force constants by perturbation theory, at 500 eV and Γ. They were interpolated to 4×4×4 wavevectors, with the long-ranged forces of the Born charges. A mode's diffusivity sums its couplings to the others by the heat flux, and we gave that sum's delta function a Gaussian's standard deviation of 1.3 meV, which is four spacings of the lower half of the modes. The modes have Bose–Einstein statistics, and the structure is frozen at every temperature. Anharmonicity, the long free paths of sound waves, any electrons' heat and a film's interfaces are left out.", "known_error": "It usually reads low, and it failed its check on films. For about 55 bulk oxide glasses at room temperature, it gave a median 0.8 of the measured value, and 0.65 to 1.1 for eight in ten. About a quarter of those were measured as diffusivities, which we multiplied by our own heat capacities. For 19 oxide and nitride films the median was 0.8 too, but that range was 0.5 to 1.6, and it predicted the changes between one laboratory's films no better than assuming none. In–Zn and In–Ga–Zn oxides read 0.45 to 0.75, and no oxide of Hf or Zr could be checked. Other temperatures are nearly unchecked, and the cold values can be much lower still, as Si₃N₄'s was at 100 K.", "at_300_k_w_per_m_k": 0.792, "along_x_y_and_z_at_300_k_w_per_m_k": [0.848, 0.747, 0.782], "by_temperature_w_per_m_k": {"100 K": 0.443, "150 K": 0.583, "200 K": 0.677, "250 K": 0.743, "300 K": 0.792, "400 K": 0.86, "500 K": 0.903, "600 K": 0.931}}, "dielectric_response": {"method": "Perturbation theory in r²SCAN+rVV10 by our DFT code, on a shifted 2×2×2 mesh, with the ions' part from the harmonic modes at Γ. One soft mode can dominate that part in a cell.", "known_error": "These weren't themselves checked against measurements. In 356 oxide cells both constants were a median 2% above those of a method in VASP, whose static constant erred by about 25% against measured oxides. That one was 1.6 to 1.8 times too high for five of nine films with much La or Zr, and only 0.4 to 0.6 of the four highest measured constants, those of Nb₂O₅, SrTa₂O₆, LaLuO₃ and a bismuth borate.", "electronic_dielectric_constant": 2.49, "static_dielectric_constant": 8.38, "mean_born_charges_e": {"O": -1.7, "Si": 3.26, "Zn": 1.98}}, "run_times": ["r²SCAN+rVV10 relaxation, perturbation theory with a field and Allen–Feldman sums in our DFT code (102 atoms): 511 s on 16 vCPUs (AMD EPYC)."]}